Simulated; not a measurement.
{"formula": "Cs2KTlCl4", "space_group": "P2/m", "property": "band gap", "method": {"name": "HSE06, without phonons or spin–orbit coupling, but for the values that name the coupling", "program": "dft", "known_error": "In our tests on ten halides of Tl or Pb, HSE06 without spin–orbit coupling missed the measured gap by 0.3 eV on average, either way."}, "notes": ["The change that spin–orbit coupling makes to the gap is from HSE06 made self-consistent with it.", "In our tests on five halides of Tl or Pb, HSE06's gap with the coupling was 0.4 to 1.0 eV narrower than the measured one.", "Coordinates of k are in the reciprocal axes of the conventional cell."], "values": {"band_gap_eV": 4.85, "gap_type": "indirect", "valence_top_at": "zone-boundary point k = (0, 0.5, 0.5)", "conduction_bottom_at": "zone-boundary point k = (0, 0, 0.5)", "least_direct_gap_eV": 4.99, "least_direct_gap_at": "zone-boundary point k = (0, 0, 0.5)", "band_gap_with_spin_orbit_eV": 4.63, "least_direct_gap_with_spin_orbit_eV": 4.77}, "structure": {"cell": {"a": 8.077, "b": 4.647, "c": 8.118, "beta": 109.18}, "sites": [["Cs", "1a", 0, 0, 0], ["Cs", "1e", 0.5, 0.5, 0], ["K", "1f", 0, 0.5, 0.5], ["Tl", "1g", 0.5, 0, 0.5], ["Cl", "2m", 0.2368, 0, 0.7225], ["Cl", "2n", 0.2536, 0.5, 0.2751]], "relaxed_in": "r²SCAN+rVV10", "starting_structure": "a calculated one from the Alexandria database"}, "ground_state": {"method": "r²SCAN+rVV10", "program": "dft", "energy_above_hull_meV_per_atom": 39, "band_gap_eV": 4.2, "band_gap_with_spin_orbit_eV": 3.98, "magnetic_order": "none"}, "run_times": {"this_property": ["HSE06 single point with band energies, 2 runs (8 atoms): 4 s (12 k-points, bands at 1 k-point) and 15 s (16 k-points, bands at 3 k-points) on 16 vCPUs.", "HSE06+SOC single point with band energies (8 atoms, 12 k-points, bands at 1 k-point): 39 s on 16 vCPUs (Intel Xeon).", "Together these used 15 vCPU-minutes."]}}